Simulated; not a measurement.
{"formula": "C10H11Br3N4NiO", "space_group": "P-1", "property": "electric field gradients and quadrupole couplings", "method": {"name": "r²SCAN+rVV10", "program": "our DFT code", "known_error": "In our tests on 74 crystals, none a known magnet or with a U, 83 quadrupole couplings lay typically 10% from the measured ones, but small ones can be far off, and in four salts with nearly degenerate d orbitals Fe's Mössbauer splittings were mostly 1.6 to 3 times too large."}, "notes": ["The gradients are for atoms at rest. Vzz is the tensor's principal value of largest size. A coupling is the size of eQVzz/h, for the isotope's tabulated quadrupole moment Q (Stone, IAEA, INDC(NDS)-0833, 2021). A site's number counts its element's sites in the structure's order.", "The gradient at Ni is less sure than the known error says. In our repeats of gradients over 0.3 × 10²¹ V/m² that passed our other checks, our DFT code's and VASP's sizes differed by over a quarter at 17 of 48 sites of Ni and 12 of 44 of Ir, against 4% of all others.", "The gradients are those of the magnetic state, whose order, uneven filling of the orbitals or slight distortion can give a site a gradient or an asymmetry that the structure's symmetry forbids. Where it makes a site's atoms differ, the largest is given. An NQR line leaves out the hyperfine field of that order, which would split it.", "Our tests had no ²H, and no ¹⁴N in a molecule. Where water or a CH₃, NH₃ or NH₄ group turns, a measured coupling is an average, and can be far smaller.", "The remaining notes are on the crystal's structure and ground state.", "Without a U, the gap in r²SCAN+rVV10 of a compound with moments on an open d shell can be several times too narrow.", "r²SCAN+rVV10 can choose the wrong magnetic order, or give one to a crystal that really has none."], "caution": "Some of these results are doubtful; see the notes after them.", "structure": {"cell": {"a": 8.117, "b": 9.351, "c": 10.509, "alpha": 90.38, "beta": 102.92, "gamma": 112.29}, "sites": [["Ni", "2i", 0.086, 0.1085, 0.1632], ["C", "2i", 0.0125, 0.387, 0.1834], ["C", "2i", 0.0795, 0.5134, 0.826], ["C", "2i", 0.2149, 0.4437, 0.248], ["C", "2i", 0.254, 0.818, 0.9222], ["C", "2i", 0.2653, 0.5702, 0.8865], ["C", "2i", 0.3547, 0.7258, 0.9363], ["C", "2i", 0.3706, 0.9364, 0.2464], ["C", "2i", 0.408, 0.866, 0.6265], ["C", "2i", 0.4232, 0.3188, 0.3225], ["C", "2i", 0.4501, 0.1765, 0.3155], ["O", "2i", 0.0059, 0.0545, 0.3373], ["N", "2i", 0.0745, 0.7632, 0.8641], ["N", "2i", 0.2708, 0.3146, 0.2512], ["N", "2i", 0.3124, 0.05, 0.2359], ["N", "2i", 0.4597, 0.0175, 0.6714], ["H", "2i", 0.0074, 0.3925, 0.7865], ["H", "2i", 0.0541, 0.0546, 0.6488], ["H", "2i", 0.0931, 0.1103, 0.4195], ["H", "2i", 0.2434, 0.4997, 0.3471], ["H", "2i", 0.2926, 0.5327, 0.1923], ["H", "2i", 0.2962, 0.8202, 0.1979], ["H", "2i", 0.3153, 0.9405, 0.9579], ["H", "2i", 0.338, 0.4932, 0.8936], ["H", "2i", 0.3873, 0.0877, 0.6466], ["H", "2i", 0.5002, 0.7747, 0.9836], ["H", "2i", 0.4727, 0.5779, 0.6167], ["Br", "2i", 0.144, 0.1587, 0.9351], ["Br", "2i", 0.1823, 0.7523, 0.5132], ["Br", "2i", 0.2822, 0.2774, 0.6037]], "relaxed_in": "r²SCAN+rVV10", "starting_structure": "a measured one from the Crystallography Open Database"}, "values": {"sites": {"Ni": {"Vzz_1e21_V_per_m2": 5.31, "asymmetry": 0.14, "isotope": "61Ni", "quadrupole_coupling_size_MHz": 20.8, "highest_NQR_line_MHz": 10.4}, "C1": {"Vzz_1e21_V_per_m2": 2.7, "asymmetry": 0.78}, "C2": {"Vzz_1e21_V_per_m2": 2.78, "asymmetry": 0.13}, "C3": {"Vzz_1e21_V_per_m2": 2.22, "asymmetry": 0.35}, "C4": {"Vzz_1e21_V_per_m2": 2.9, "asymmetry": 0.87}, "C5": {"Vzz_1e21_V_per_m2": 4.0, "asymmetry": 0.02}, "C6": {"Vzz_1e21_V_per_m2": 3.09, "asymmetry": 0.09}, "C7": {"Vzz_1e21_V_per_m2": -2.07, "asymmetry": 0.01}, "C8": {"Vzz_1e21_V_per_m2": 2.27, "asymmetry": 0.34}, "C9": {"Vzz_1e21_V_per_m2": 3.76, "asymmetry": 0.36}, "C10": {"Vzz_1e21_V_per_m2": -1.38, "asymmetry": 0.67}, "O": {"Vzz_1e21_V_per_m2": -14.7, "asymmetry": 0.66, "isotope": "17O", "quadrupole_coupling_size_MHz": 9.12, "highest_NQR_line_MHz": 2.55}, "N1": {"Vzz_1e21_V_per_m2": -6.86, "asymmetry": 0.12, "isotope": "14N", "quadrupole_coupling_size_MHz": 3.39, "highest_NQR_line_MHz": 2.64}, "N2": {"Vzz_1e21_V_per_m2": -6.02, "asymmetry": 0.29, "isotope": "14N", "quadrupole_coupling_size_MHz": 2.97, "highest_NQR_line_MHz": 2.44}, "N3": {"Vzz_1e21_V_per_m2": -5.46, "asymmetry": 0.39, "isotope": "14N", "quadrupole_coupling_size_MHz": 2.7, "highest_NQR_line_MHz": 2.28}, "N4": {"Vzz_1e21_V_per_m2": -4.22, "asymmetry": 0.71, "isotope": "14N", "quadrupole_coupling_size_MHz": 2.08, "highest_NQR_line_MHz": 1.93}, "H1": {"Vzz_1e21_V_per_m2": 2.86, "asymmetry": 0.06, "isotope": "2H", "quadrupole_coupling_size_MHz": 0.197, "highest_NQR_line_MHz": 0.151}, "H2": {"Vzz_1e21_V_per_m2": 3.68, "asymmetry": 0.13, "isotope": "2H", "quadrupole_coupling_size_MHz": 0.254, "highest_NQR_line_MHz": 0.199}, "H3": {"Vzz_1e21_V_per_m2": 3.58, "asymmetry": 0.13, "isotope": "2H", "quadrupole_coupling_size_MHz": 0.247, "highest_NQR_line_MHz": 0.194}, "H4": {"Vzz_1e21_V_per_m2": 2.62, "asymmetry": 0.07, "isotope": "2H", "quadrupole_coupling_size_MHz": 0.181, "highest_NQR_line_MHz": 0.139}, "H5": {"Vzz_1e21_V_per_m2": 2.65, "asymmetry": 0.07, "isotope": "2H", "quadrupole_coupling_size_MHz": 0.183, "highest_NQR_line_MHz": 0.14}, "H6": {"Vzz_1e21_V_per_m2": 2.93, "asymmetry": 0.09, "isotope": "2H", "quadrupole_coupling_size_MHz": 0.203, "highest_NQR_line_MHz": 0.157}, "H7": {"Vzz_1e21_V_per_m2": 2.78, "asymmetry": 0.07, "isotope": "2H", "quadrupole_coupling_size_MHz": 0.192, "highest_NQR_line_MHz": 0.147}, "H8": {"Vzz_1e21_V_per_m2": 2.83, "asymmetry": 0.03, "isotope": "2H", "quadrupole_coupling_size_MHz": 0.195, "highest_NQR_line_MHz": 0.148}, "H9": {"Vzz_1e21_V_per_m2": 2.71, "asymmetry": 0.16, "isotope": "2H", "quadrupole_coupling_size_MHz": 0.187, "highest_NQR_line_MHz": 0.148}, "H10": {"Vzz_1e21_V_per_m2": 2.73, "asymmetry": 0.07, "isotope": "2H", "quadrupole_coupling_size_MHz": 0.189, "highest_NQR_line_MHz": 0.145}, "H11": {"Vzz_1e21_V_per_m2": 2.61, "asymmetry": 0.06, "isotope": "2H", "quadrupole_coupling_size_MHz": 0.18, "highest_NQR_line_MHz": 0.138}, "Br1": {"Vzz_1e21_V_per_m2": -15.6, "asymmetry": 0.34, "Vzz_axis": "at 90° to its shortest bond (to Ni)", "isotope": "79Br", "quadrupole_coupling_size_MHz": 117, "highest_NQR_line_MHz": 59.4}, "Br2": {"Vzz_1e21_V_per_m2": 82.9, "asymmetry": 0.08, "Vzz_axis": "towards a neighbouring C", "isotope": "79Br", "quadrupole_coupling_size_MHz": 619, "highest_NQR_line_MHz": 310}, "Br3": {"Vzz_1e21_V_per_m2": -4.19, "asymmetry": 0.78, "Vzz_axis": "at 86° to the line to its nearest atom, an H", "isotope": "79Br", "quadrupole_coupling_size_MHz": 31.3, "highest_NQR_line_MHz": 17.1}}}, "ground_state": {"method": "r²SCAN+rVV10", "program": "our DFT code", "energy_above_hull_meV_per_atom": 236, "magnetic_order": "ferromagnetic", "kind_of_order_is_decided_in_this_method": false}, "notes_on_the_results": {"notes": ["By Löwdin's projections, Br1's p orbital along the axis of Vzz holds 1.95 electrons, and the two across it 1.82 each on average; Br2's p orbital along the axis of Vzz holds 1.14 electrons, and the two across it 1.93 each on average; Br3's p orbital along the axis of Vzz holds 1.91 electrons, and the two across it 1.87 each on average. These counts move charge from anions to cations, so they compare only between sites with like neighbours, and to about 0.03 electron. In our tests such counts followed large changes of a gradient, but not always those of about 10%.", "Where the asymmetry is near 1, Vzz's sign and axis say little.", "The remaining notes are on the crystal's structure and ground state.", "Its volume ends 5% smaller than in the measured structure from which it began. The calculation leaves out thermal and zero-point expansion.", "The magnetic order is undecided, since the lowest states are too close to rank with confidence.", "The gap depends on the order: in r²SCAN+rVV10 and on the same k-points, another state, with opposed spins and no net moment, has a gap that is 0.05 eV wider."]}, "run_times": {"this_property": ["Our DFT code, r²SCAN+rVV10 single point with electric field gradients (60 atoms, 72 k-points, spin-polarised): 4.6 min on 16 vCPUs (Intel Xeon).", "Our DFT code, r²SCAN+rVV10 single point (60 atoms, 72 k-points, spin-polarised): 5.3 min on 16 vCPUs (Intel Xeon).", "Together these used 2.6 vCPU-hours."]}}